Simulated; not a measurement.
{"formula": "Mn2PtAuSb2", "space_group": "R3m", "property": "Mössbauer parameters", "of": {"nucleus": "121Sb"}, "method": {"name": "r²SCAN", "program": "dft", "known_error": "In our tests its isomer shifts missed 16 measured ones by 0.5 mm/s on average, and its quadrupole couplings missed 83 measured ones of various elements, three of them Sb's, by 10% in the median."}, "notes": ["The parameters are for atoms at rest. Velocities are for the γ ray of 37.13 keV. The coupling is eQVzz, for the ground level's tabulated quadrupole moment Q of −543 mb (Stone, IAEA, INDC(NDS)-0833, 2021). A site's number counts its element's sites in the structure's order.", "The hyperfine field rests on the calculated magnetic order, leaves out its orbital and dipolar parts, and isn't given as a value. At Sb in Pd₂MnSb it was 15% too large (Phys. Rev. C 13, OSTI 7362589).", "The isomer shift is against InSb, from the density at the nucleus by a straight line that is fitted to the measured shifts of 16 sites. In our tests that line put InSb itself at +0.47 mm/s, and not at zero. How well it ranks similar crystals hasn't been tested.", "Spin–orbit coupling is left out, which can move the gradients at and beside Pt, Au and Sb. In our tests it moved some heavy elements' by next to nothing, and Bi's in Bi₂Se₃ by over half.", "The gradients are those of the magnetic state, whose order, uneven filling of the orbitals or slight distortion can give a site a gradient or an asymmetry that the structure's symmetry forbids.", "The remaining notes are on the crystal's structure and ground state.", "r²SCAN can give a metal moments that are too large, or that the real one lacks, and can choose the wrong order.", "r²SCAN's large moments on Mn made several metals' volumes over 5% too large in our tests."], "structure": {"cell": {"a": 4.461, "c": 21.947}, "sites": [["Mn", "3a", 0, 0, 0], ["Mn", "3a", 0, 0, 0.4946], ["Pt", "3a", 0, 0, 0.1214], ["Au", "3a", 0, 0, 0.6231], ["Sb", "3a", 0, 0, 0.2438], ["Sb", "3a", 0, 0, 0.75]], "relaxed_in": "r²SCAN", "starting_structure": "a calculated one from the Alexandria database"}, "values": {"sites": {"Sb1": {"isomer_shift_mm_per_s": 0.21, "quadrupole_coupling_mm_per_s": 1.88, "Vzz_1e21_V_per_m2": -4.28, "asymmetry": 0, "Vzz_axis": "along c (towards a neighbouring Pt)", "contact_hyperfine_field_T": null}, "Sb2": {"isomer_shift_mm_per_s": 0.78, "quadrupole_coupling_mm_per_s": -2.61, "Vzz_1e21_V_per_m2": 5.96, "asymmetry": 0, "Vzz_axis": "along c (towards a neighbouring Au)", "contact_hyperfine_field_T": null}}, "mean_isomer_shift_mm_per_s": 0.5}, "ground_state": {"method": "r²SCAN", "program": "dft", "energy_above_hull_meV_per_atom": 15, "magnetic_order": "ferromagnetic"}, "notes_on_the_results": {"notes": ["At Sb1 the calculation gives a contact hyperfine field of +97.7 T, counted as positive along the crystal's net spin moment.", "At Sb2 the calculation gives a contact hyperfine field of +84.1 T, counted as positive along the crystal's net spin moment.", "By Löwdin's projections, Sb1's valence shell holds 1.77 s and 3.92 p electrons, of which the p orbital along the axis of Vzz holds 1.31 electrons, and the two across it 1.30 each on average; Sb2's valence shell holds 1.73 s and 3.81 p electrons, of which the p orbital along the axis of Vzz holds 1.26 electrons, and the two across it 1.28 each on average. These counts move charge from anions to cations, so they compare only between sites with like neighbours, and to about 0.03 electron. In our tests an imbalance of under 0.2 electron followed the gradient poorly. In a few test crystals an s electron was worth about −19 mm/s of shift, and a p electron +1."]}, "run_times": {"this_property": ["r²SCAN single point with electric field gradients, 2 runs (6 atoms, spin-polarised): 65 s (1,372 k-points) and 2.2 min (2,916 k-points) on 16 vCPUs (Intel Xeon).", "r²SCAN single point (6 atoms, 864 k-points, spin-polarised): 4.1 min on 4 vCPUs (Intel Xeon).", "Together these used 70 vCPU-minutes."]}}